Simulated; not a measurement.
{"formula": "Sc3Zr3IrTe2", "space_group": "P-62m", "property": "orbital make-up of the electronic states", "method": {"name": "r²SCAN, with Löwdin's projections of the states", "program": "our DFT code", "known_error": "In our tests on 61 crystals, our DFT code and VASP agreed within 0.05 eV on a centre and 1 point on a share nine times in ten, but another choice of orbitals often changes a share by 10 to 60% of itself, and typically moves a centre by 0.1 eV, or by 0.3 for an early metal's d and 0.7 for a metal's p."}, "notes": ["Our DFT code projects the states on free atoms' orbitals, made orthogonal by Löwdin's method, and our own script averages over energy, so counts and shares are approximate.", "A shell's centre is the mean energy of the middle 80% of its filled states, over all its element's atoms, and its marks are the means around their 10% and 90% points. Its count includes its share of the bonds, so a formally empty shell has one too.", "Energies are from the Fermi level, and states are counted down to −12 eV, or −17 for Sc 3d, Zr 4d, Te 5s and Te 5p. A shell may have gaps between its marks, so its centre is a mean and needn't be a level. Weight in a distant band can pull a mark far out, and the centre too.", "Densities of states are of both spins, and are converged to about 5%, except beside narrow peaks and in dips. Those at the Fermi level are averaged over about 0.1 eV, so beside a steep edge they take in its tail.", "The rest of the states lies in shells that aren't named, such as most elements' outer s, or in no orbital, as between the atoms. Most metals' empty p shells aren't projected on, so their neighbours' counts and shares take in part of that weight.", "The d shell of Sc is wide enough to take in part of the neighbours' states, so its weight in the filled states and at the Fermi level can be too high.", "These states are calculated without spin–orbit coupling, which would split Ir 5d and Te 5p."], "caution": "The crystal's structure or ground state is in some doubt; see the notes after the results.", "values": {"filled_shells": {"Sc 3d": {"electrons_per_atom": 1.9, "centre_eV": -1.94, "lower_mark_eV": -4.7, "upper_mark_eV": -0.2}, "Zr 4d": {"electrons_per_atom": 3.3, "centre_eV": -1.92, "lower_mark_eV": -5.7, "upper_mark_eV": -0.4}, "Ir 5d": {"electrons_per_atom": 8.0, "centre_eV": -3.17, "lower_mark_eV": -3.6, "upper_mark_eV": -1.9}, "Te 5s": {"electrons_per_atom": 1.6, "centre_eV": -13.14, "lower_mark_eV": -13.6, "upper_mark_eV": -11.7}, "Te 5p": {"electrons_per_atom": 4.3, "centre_eV": -5.07, "lower_mark_eV": -6.3, "upper_mark_eV": -3.1}}, "states_at_the_fermi_level_per_eV_per_atom": 0.94, "mean_states_per_eV_per_atom_in_ranges_from_the_fermi_level": {"−1.5 to 0 eV": 0.82, "−0.3 to 0 eV": 0.63, "0 to 0.3 eV": 0.92, "0 to 1.5 eV": 0.86}, "shares_at_the_fermi_level_percent": {"Sc 3d": 43, "Zr 4d": 35, "Ir 5d": 6, "Te 5p": 1, "the rest": 14}, "states_at_the_fermi_level_per_eV_per_atom_of_its_element": {"Sc 3d": 1.21, "Zr 4d": 1.0, "Ir 5d": 0.53, "Te 5s": 0.011, "Te 5p": 0.051}}, "structure": {"cell": {"a": 7.776, "c": 3.693}, "sites": [["Sc", "3f", 0.2432, 0, 0], ["Zr", "3g", 0.5988, 0, 0.5], ["Ir", "1b", 0, 0, 0.5], ["Te", "2c", "1/3", "2/3", 0]], "relaxed_in": "r²SCAN", "starting_structure": "a calculated one from the Open Quantum Materials Database"}, "ground_state": {"method": "r²SCAN", "program": "our DFT code", "energy_above_hull_meV_per_atom": 80, "magnetic_order": "ferromagnetic", "kind_of_order_is_decided_in_this_method": false}, "notes_on_the_results": {"notes": ["Within 1.5 eV of the Fermi level the density of states, per eV and atom and averaged over about 0.1 eV, is highest (1.58) at the upper end of that range. Within 1.5 eV of the Fermi level it is lowest (0.42) at −0.30 eV.", "The remaining notes are on the crystal's structure and ground state.", "The magnetic order is undecided, since the lowest states are too close to rank with confidence. DFT often gives a metal weak moments that the real one lacks, so this one's may not be real.", "The moments vanish in a run with spin–orbit coupling, so the magnetic order that is given may exist only without it."]}, "run_times": {"this_property": ["Our DFT code, r²SCAN single point with density of states, 2 runs (9 atoms, 1,800-point k-mesh for the density of states, spin-polarised): 41 s (360 k-points) and 2.3 min (960 k-points) on 16 vCPUs."]}}